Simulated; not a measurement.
{"series": "Ions by the loss of O from Pd(O)X, in the gas", "what_changes": "the ligand X", "about": "These values are gathered from the members' own records, and the series may have further members that aren't given here. A pair of members is compared in the methods that have both. The methods disagree on it if two put it in opposite orders, each by more than any stated margin, and it's otherwise too close to tell if one is within that margin. Signs are counted likewise. A percentage is null where the mean size is within the margin. Agreement between methods doesn't show that they're right.", "quantities": [{"quantity": "the threshold at 0 K of dissociative attachment, with the electron on what is lost, in eV", "methods_and_checks": ["A threshold is the least energy that an electron has to bring for the parts at rest, with no barrier or resonance calculated, and a negative one means that the step gives out energy. Single points in PySCF, in a triple-zeta basis with diffuse functions (quadruple zeta for CCSD(T)), on ωB97X-D3(BJ) structures, with a shared spin–orbit shift and, unless the value is vertical, zero-point energy. A member may never have been made. Each ion has the lowest form that any start reached. Other isomers weren't searched for, and may lie lower. Thresholds of attachment aren't checked against measurements."], "members": [{"member": "e⁻ + PdOF → PdF + O⁻ (X = F)", "note": "ωB97M-V is 0.46 eV from CCSD(T) for this value, so the main value is unsure.", "ωB97M-V": 1.04, "PBE0-D3(BJ)": 1.49, "r²SCAN-D4": 2.06, "B2GP-PLYP-D3(BJ)": 1.35, "CCSD(T)": 1.5}, {"member": "e⁻ + PdOCl → PdCl + O⁻ (X = Cl)", "note": "ωB97M-V is 0.45 eV from CCSD(T) for this value, so the main value is unsure.", "ωB97M-V": 0.73, "PBE0-D3(BJ)": 1.18, "r²SCAN-D4": 1.76, "B2GP-PLYP-D3(BJ)": 0.99, "CCSD(T)": 1.18}, {"member": "e⁻ + PdOBr → PdBr + O⁻ (X = Br)", "note": "ωB97M-V is 0.45 eV from CCSD(T) for this value, so the main value is unsure.", "ωB97M-V": 0.67, "PBE0-D3(BJ)": 1.13, "r²SCAN-D4": 1.72, "B2GP-PLYP-D3(BJ)": 0.92, "CCSD(T)": 1.13}, {"member": "e⁻ + PdO(OH) → Pd(OH) + O⁻ (X = OH, hydroxo)", "note": "ωB97M-V is 0.41 eV from CCSD(T) for this value, so the main value is unsure.", "ωB97M-V": 1.03, "PBE0-D3(BJ)": 1.47, "r²SCAN-D4": 2.0, "B2GP-PLYP-D3(BJ)": 1.16, "CCSD(T)": 1.44}], "agreement": {"margin": 0.05, "all methods": {"on_each_member's_sign": {"agree": 4, "disagree": 0}, "on_each_pair's_order": {"agree": 4, "disagree": 0, "too_close_to_tell": 2}}, "PBE0-D3(BJ) against ωB97M-V": {"on_each_member's_sign": {"agree": 4, "disagree": 0}, "on_each_pair's_order": {"agree": 4, "disagree": 0, "too_close_to_tell": 2}, "mean_difference": 0.45, "mean_absolute_difference_as_percent_of_the_mean_size": 51.9, "mean_absolute_difference_in_changes_between_members_as_percent_of_their_mean_size": 4.3}, "r²SCAN-D4 against ωB97M-V": {"on_each_member's_sign": {"agree": 4, "disagree": 0}, "on_each_pair's_order": {"agree": 4, "disagree": 0, "too_close_to_tell": 2}, "mean_difference": 1.02, "mean_absolute_difference_as_percent_of_the_mean_size": 117.3, "mean_absolute_difference_in_changes_between_members_as_percent_of_their_mean_size": 17.7}, "B2GP-PLYP-D3(BJ) against ωB97M-V": {"on_each_member's_sign": {"agree": 4, "disagree": 0}, "on_each_pair's_order": {"agree": 5, "disagree": 0, "too_close_to_tell": 1}, "mean_difference": 0.237, "mean_absolute_difference_as_percent_of_the_mean_size": 27.4, "mean_absolute_difference_in_changes_between_members_as_percent_of_their_mean_size": 39.0}, "CCSD(T) against ωB97M-V": {"on_each_member's_sign": {"agree": 4, "disagree": 0}, "on_each_pair's_order": {"agree": 4, "disagree": 0, "too_close_to_tell": 2}, "mean_difference": 0.445, "mean_absolute_difference_as_percent_of_the_mean_size": 51.3, "mean_absolute_difference_in_changes_between_members_as_percent_of_their_mean_size": 11.3}}}, {"quantity": "the threshold at 0 K of dissociative ionisation, in eV", "methods_and_checks": ["A threshold is the least energy that an electron has to bring for the parts at rest, with no barrier or resonance calculated, and a negative one means that the step gives out energy. Single points in PySCF, in a triple-zeta basis with diffuse functions (quadruple zeta for CCSD(T)), on ωB97X-D3(BJ) structures, with a shared spin–orbit shift and, unless the value is vertical, zero-point energy. A member may never have been made. Each ion has the lowest form that any start reached. Other isomers weren't searched for, and may lie lower. The check that follows covers only the members that are marked as within it. On 16 measured thresholds of dissociative ionisation (of halomethanes, three hydrides and three carbonyls), ωB97M-V is off by a mean of 0.25 eV (2.1%), which passes the limit of 3% that was set beforehand, as do its trends."], "members": [{"member": "e⁻ + PdOCl → PdCl⁺ + O + 2 e⁻ (X = Cl)", "ωB97M-V": 12.0, "PBE0-D3(BJ)": 12.21, "r²SCAN-D4": 12.79, "B2GP-PLYP-D3(BJ)": 12.21, "CCSD(T)": 12.35}, {"member": "e⁻ + PdOBr → PdBr⁺ + O + 2 e⁻ (X = Br)", "note": "ωB97M-V is 0.41 eV from CCSD(T) for this value, so the main value is unsure.", "ωB97M-V": 11.41, "PBE0-D3(BJ)": 11.71, "r²SCAN-D4": 12.34, "B2GP-PLYP-D3(BJ)": 11.62, "CCSD(T)": 11.81}, {"member": "e⁻ + PdO(OH) → Pd(OH)⁺ + O + 2 e⁻ (X = OH, hydroxo)", "note": "ωB97M-V is 0.40 eV from CCSD(T) for this value, so the main value is unsure.", "ωB97M-V": 11.45, "PBE0-D3(BJ)": 11.68, "r²SCAN-D4": 12.24, "B2GP-PLYP-D3(BJ)": 11.71, "CCSD(T)": 11.85}], "agreement": {"margin": 0.05, "all methods": {"on_each_member's_sign": {"agree": 3, "disagree": 0}, "on_each_pair's_order": {"agree": 2, "disagree": 1}}, "PBE0-D3(BJ) against ωB97M-V": {"on_each_member's_sign": {"agree": 3, "disagree": 0}, "on_each_pair's_order": {"agree": 2, "disagree": 0, "too_close_to_tell": 1}, "mean_difference": 0.247, "mean_absolute_difference_as_percent_of_the_mean_size": 2.1, "mean_absolute_difference_in_changes_between_members_as_percent_of_their_mean_size": 15.3}, "r²SCAN-D4 against ωB97M-V": {"on_each_member's_sign": {"agree": 3, "disagree": 0}, "on_each_pair's_order": {"agree": 2, "disagree": 0, "too_close_to_tell": 1}, "mean_difference": 0.837, "mean_absolute_difference_as_percent_of_the_mean_size": 7.2, "mean_absolute_difference_in_changes_between_members_as_percent_of_their_mean_size": 23.7}, "B2GP-PLYP-D3(BJ) against ωB97M-V": {"on_each_member's_sign": {"agree": 3, "disagree": 0}, "on_each_pair's_order": {"agree": 2, "disagree": 0, "too_close_to_tell": 1}, "mean_difference": 0.227, "mean_absolute_difference_as_percent_of_the_mean_size": 2.0, "mean_absolute_difference_in_changes_between_members_as_percent_of_their_mean_size": 8.5}, "CCSD(T) against ωB97M-V": {"on_each_member's_sign": {"agree": 3, "disagree": 0}, "on_each_pair's_order": {"agree": 2, "disagree": 0, "too_close_to_tell": 1}, "mean_difference": 0.383, "mean_absolute_difference_as_percent_of_the_mean_size": 3.3, "mean_absolute_difference_in_changes_between_members_as_percent_of_their_mean_size": 8.5}}}, {"quantity": "the threshold at 0 K of dissociative attachment, with the electron on what remains, in eV", "methods_and_checks": ["A threshold is the least energy that an electron has to bring for the parts at rest, with no barrier or resonance calculated, and a negative one means that the step gives out energy. Single points in PySCF, in a triple-zeta basis with diffuse functions (quadruple zeta for CCSD(T)), on ωB97X-D3(BJ) structures, with a shared spin–orbit shift and, unless the value is vertical, zero-point energy. A member may never have been made. Each ion has the lowest form that any start reached. Other isomers weren't searched for, and may lie lower. Thresholds of attachment aren't checked against measurements."], "members": [{"member": "e⁻ + PdOCl → PdCl⁻ + O (X = Cl)", "ωB97M-V": 0.28, "PBE0-D3(BJ)": 0.66, "r²SCAN-D4": 1.25, "B2GP-PLYP-D3(BJ)": 0.24, "CCSD(T)": 0.5}, {"member": "e⁻ + PdOBr → PdBr⁻ + O (X = Br)", "ωB97M-V": 0.08, "PBE0-D3(BJ)": 0.47, "r²SCAN-D4": 1.1, "B2GP-PLYP-D3(BJ)": 0.04, "CCSD(T)": 0.31}, {"member": "e⁻ + PdO(OH) → Pd(OH)⁻ + O (X = OH, hydroxo)", "ωB97M-V": 1.31, "PBE0-D3(BJ)": 1.6, "r²SCAN-D4": 2.07, "B2GP-PLYP-D3(BJ)": 1.0, "CCSD(T)": 1.33}], "agreement": {"margin": 0.05, "all methods": {"on_each_member's_sign": {"agree": 2, "disagree": 0, "too_close_to_tell": 1}, "on_each_pair's_order": {"agree": 3, "disagree": 0}}, "PBE0-D3(BJ) against ωB97M-V": {"on_each_member's_sign": {"agree": 3, "disagree": 0}, "on_each_pair's_order": {"agree": 3, "disagree": 0}, "mean_difference": 0.353, "mean_absolute_difference_as_percent_of_the_mean_size": 63.5, "mean_absolute_difference_in_changes_between_members_as_percent_of_their_mean_size": 8.1}, "r²SCAN-D4 against ωB97M-V": {"on_each_member's_sign": {"agree": 3, "disagree": 0}, "on_each_pair's_order": {"agree": 3, "disagree": 0}, "mean_difference": 0.917, "mean_absolute_difference_as_percent_of_the_mean_size": 164.7, "mean_absolute_difference_in_changes_between_members_as_percent_of_their_mean_size": 21.1}, "B2GP-PLYP-D3(BJ) against ωB97M-V": {"on_each_member's_sign": {"agree": 2, "disagree": 0, "too_close_to_tell": 1}, "on_each_pair's_order": {"agree": 3, "disagree": 0}, "mean_difference": -0.13, "mean_absolute_difference_as_percent_of_the_mean_size": 23.4, "mean_absolute_difference_in_changes_between_members_as_percent_of_their_mean_size": 22.0}, "CCSD(T) against ωB97M-V": {"on_each_member's_sign": {"agree": 3, "disagree": 0}, "on_each_pair's_order": {"agree": 3, "disagree": 0}, "mean_difference": 0.157, "mean_absolute_difference_as_percent_of_the_mean_size": 28.1, "mean_absolute_difference_in_changes_between_members_as_percent_of_their_mean_size": 17.1}}}]}